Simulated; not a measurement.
{"formula": "La2MgPd4Sb3", "space_group": "P-4m2", "property": "Bader charges", "method": {"name": "r²SCAN, with Bader's analysis of the density", "program": "our DFT code", "known_error": "In our tests on over 100 crystals, our DFT code's and VASP's mean charges of an element differed by 0.01 e in the median, and by about 0.3 e at most, in perchlorates, where our DFT code's match a calculation with all the electrons."}, "notes": ["Sites are numbered by element in the order of the structure's list, and are given only where an element's atoms differ by 0.05 e or more.", "A Bader charge is not an oxidation state: in a salt it's usually smaller, and in an alloy it also counts how the atoms share the space.", "Our own script averages the atoms' charges, and gives any maximum of the density on a bond between two like atoms of a non-metal or metalloid to those atoms.", "Electrons between the atoms, as in an electride, count as an atom's unless the density has a maximum there.", "The values leave out spin–orbit coupling."], "values": {"mean_charges_e": {"La": 1.58, "Mg": 1.51, "Pd": -0.96, "Sb": -0.28}, "charges_of_unlike_sites_e": {"Pd1": -0.61, "Pd2": -0.59, "Pd3": -1.32, "Sb1": -0.4, "Sb2": -0.22}, "mean_basin_volumes_Å3": {"La": 23.4, "Mg": 6.9, "Pd": 23.5, "Sb": 25.3}}, "structure": {"cell": {"a": 4.52, "c": 10.939}, "sites": [["La", "2g", 0, 0.5, 0.2649], ["Mg", "1a", 0, 0, 0], ["Pd", "1c", 0.5, 0.5, 0.5], ["Pd", "1d", 0, 0, 0.5], ["Pd", "2g", 0, 0.5, 0.8707], ["Sb", "1b", 0.5, 0.5, 0], ["Sb", "2g", 0, 0.5, 0.6334]], "relaxed_in": "r²SCAN", "starting_structure": "a calculated one from the Alexandria database"}, "ground_state": {"method": "r²SCAN", "program": "our DFT code", "energy_above_hull_meV_per_atom": 31, "magnetic_order": "none"}, "run_times": {"this_property": ["Our DFT code, r²SCAN single point with Bader charges (10 atoms, 384 k-points): 43 s on 4 vCPUs (AMD EPYC)."]}}